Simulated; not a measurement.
{"formula": "MgTaZn2", "space_group": "P4/mmm", "property": "orbital make-up of the electronic states", "method": {"name": "r²SCAN, with Löwdin's projections of the states", "program": "our DFT code", "known_error": "In our tests on 61 crystals, our DFT code and VASP agreed within 0.05 eV on a centre and 1 point on a share nine times in ten, but another choice of orbitals often changes a share by 10 to 60% of itself, and typically moves a centre by 0.1 eV, or by 0.3 for an early metal's d and 0.7 for a metal's p."}, "notes": ["Our DFT code projects the states on free atoms' orbitals, made orthogonal by Löwdin's method, and our own script averages over energy, so counts and shares are approximate.", "A shell's centre is the mean energy of the middle 80% of its filled states, over all its element's atoms, and its marks are the means around their 10% and 90% points. Its count includes its share of the bonds, so a formally empty shell has one too.", "In our tests against measurement (in arXiv:1505.05245 and arXiv:2007.11150), r²SCAN put the d states of Zn and Cd 1.6 to 3.2 eV too high.", "Energies are from the Fermi level, and states are counted down to −17 eV. A shell may have gaps between its marks, so its centre is a mean and needn't be a level. Weight in a distant band can pull a mark far out, and the centre too.", "Densities of states are of both spins, and are converged to about 5%, except beside narrow peaks and in dips. Those at the Fermi level are averaged over about 0.1 eV, so beside a steep edge they take in its tail.", "The rest of the states lies in shells that aren't named, such as most elements' outer s, or in no orbital, as between the atoms. Most metals' empty p shells aren't projected on, so their neighbours' counts and shares take in part of that weight.", "These states are calculated without spin–orbit coupling, which would split Ta 5d."], "structure": {"cell": {"a": 2.93, "c": 7.511}, "sites": [["Mg", "1a", 0, 0, 0], ["Ta", "1b", 0, 0, 0.5], ["Zn", "2h", 0.5, 0.5, 0.2504]], "relaxed_in": "r²SCAN", "starting_structure": "a calculated one from the Alexandria database"}, "values": {"filled_shells": {"Ta 5d": {"electrons_per_atom": 4.6, "centre_eV": -2.25, "lower_mark_eV": -5.6, "upper_mark_eV": -0.6}, "Zn 3d": {"electrons_per_atom": 9.9, "centre_eV": -7.73, "lower_mark_eV": -8.0, "upper_mark_eV": -7.4}}, "states_at_the_fermi_level_per_eV_per_atom": 0.27, "mean_states_per_eV_per_atom_in_ranges_from_the_fermi_level": {"−1.5 to 0 eV": 0.43, "−0.3 to 0 eV": 0.28, "0 to 0.3 eV": 0.3, "0 to 1.5 eV": 0.38}, "shares_at_the_fermi_level_percent": {"Ta 5d": 61, "Zn 3d": 2, "the rest": 37}, "states_at_the_fermi_level_per_eV_per_atom_of_its_element": {"Ta 5d": 0.67, "Zn 3d": 0.008}}, "ground_state": {"method": "r²SCAN", "program": "our DFT code", "energy_above_hull_meV_per_atom": 95, "magnetic_order": "none"}, "notes_on_the_results": {"notes": ["Within 1.5 eV of the Fermi level the density of states, per eV and atom and averaged over about 0.1 eV, is highest (0.74) at the upper end of that range. Within 1.5 eV of the Fermi level it is lowest (0.24) at +0.60 eV."]}, "run_times": {"this_property": ["Our DFT code, r²SCAN single point with density of states (4 atoms, 720 k-points, 4,356-point k-mesh for the density of states): 29 s on 4 vCPUs (Intel Xeon)."]}}